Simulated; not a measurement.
{"film": "amorphous Ga–Zn oxide (Ga:Zn = 1:2)", "defect": "an oxygen vacancy", "method": "Plane-wave PAW DFT in VASP 6.6.1, with the potentials In_d, Ga_d_GW, Zn, O and H, at 450 eV, in a periodic amorphous cell of about 72 metal atoms, made self-consistent at the one k-point (¼, ¼, ¼). Each run begins with a rough one in PBEsol, which in a charged cell gives a BRMIX warning, as it starts from neutral atoms. Every run is a single point at a structure that r²SCAN relaxed in our DFT code, in a cell that a learned potential had quenched. A defect's structure is a minimum from a search about one site. It needn't be the lowest there, nor its charge the stable one. The cell has one defect for about 100 O, and a uniform background cancels any charge. Its O are matched to the perfect film's by the least movement, which also names any vacant site, and a distance from the defect is from the nearest of that site and its H. The O K edge is the absorption of X-rays by one O's 1s electron, in the dipole approximation, as the mean of three polarisations. The cell is made self-consistent, without spin, with a whole 1s electron or half of one taken from that O and from the cell, in the meta-GGA r²SCAN or LAK. With that density held, the empty levels are found at four special k-points. A line's energy is its level, plus the cost in total energy of the whole hole in the same functional, plus one constant for each method, which puts crystalline ZnO's highest peak at 537.6 eV, the median of seven published spectra, which span 1.1 eV. Lines are Gaussians, 1 eV wide at half height, and there are no vibrations or excitations of a second electron. Everything is for 528 to 548 eV. The edge is where the cross-section first reaches 0.25 Mb, the mean energy is weighted by it, and a peak is a maximum that stands out by 3% of the highest. An initial-state shift is the depth of r²SCAN's 1s level with no hole, less the mean in the perfect cell. For that, the levels of the half of the atoms that lie furthest from the defect are aligned with the perfect cell's. The O is the hydroxyl's, or at a vacancy the one within 4 Å whose level the vacancy changes most, up or down. It's compared with the O at the same site of the perfect film. A film's spectrum would be the mean over all its O. In, Ga and Zn count as bonded to O within 2.65, 2.35 and 2.5 Å, and to H within 2.45, 2.2 and 2.25, and H to O within 1.3.", "film's_making": "The film is modelled by 7 cubic, periodic and stoichiometric cells of 156 atoms, with no surface and no hydrogen of their own. A learned potential cooled each from a melt, at 30 K/ps from 1,900 to 700 K, at no pressure. Most compositions were cooled more slowly, but those like this one then tend to crystallise. 1 more of this film's cells was dropped for beginning to crystallise. r²SCAN relaxed the cells to zero pressure, though a cube keeps a shear stress of about 1 GPa, and aged them: it put a vacancy (neutral, and +2) or a proton at each O, or a hydride beside each metal atom, relaxed, undid that and relaxed again, and kept any form that was over 0.04 eV lower with no O–O or metal–metal bond. A wider search can still find lower ones. A sputtered or ALD film isn't made so, and its structure may differ.", "known_errors": "At three sites in r²SCAN with a whole hole, a 3×3×3 mesh in place of the four k-points changed the cross-section by 1% on average, and moved the edge and peaks by at most 0.1 eV, though a faint peak can come or go. No larger cell was tried, and no second code has repeated a spectrum.", "lab_check": "Six measured peaks of crystalline β-Ga₂O₃, In₂O₃ and Mg(OH)₂ were compared with our nearest ones. On the scale that we had fixed beforehand, from the highest peaks of ZnO and MgO, r²SCAN's with a whole hole were 1.0 eV off on average, or 30% of the peaks' spacing, which misses our bar of 15%. That matched different peaks of MgO, so after seeing the spectra we set the scale here on ZnO alone. On it the miss is 0.5 eV (15%) with a whole hole in either functional, which is no fresh test. Half a hole does as well on the oxides, but gives no separate first peak in the hydroxide. The heights weren't checked, and we found no measured spectrum of a film like these or of a defect.", "series": "O K edges: oxygen vacancies in amorphous Ga–Zn oxide (Ga:Zn = 1:2)", "cell": {"name": "cell 5, site 138", "atoms_with_no_defect": "Ga24 Zn48 O84", "side_Å": 12.67, "film's_density_g/cm³": 5.14}, "charge": "0", "metals_about_the_vacant_site_in_the_perfect_film": "GaZn3", "atoms_within_4_Å_of_the_defect_or_described_below,_by_their_numbers_in_this_cell,_xyz_in_Å": "the vacant site: 0.00 0.00 0.00; Zn 27: 1.46 0.14 -0.67; Zn 66: 0.11 -1.00 1.38; Ga 2: -1.53 0.42 -0.85; Zn 30: 0.32 1.95 1.20; O 122: -1.47 2.15 0.39; O 101: 0.30 0.65 2.72; O 75: 1.72 2.21 -0.52; O 150: 1.58 -0.72 -2.39; O 112: -1.74 -1.12 -2.23; O 74: -3.18 -0.15 -0.10; O 130: -1.32 -1.92 2.20; O 145: 3.29 -0.29 0.05; O 115: 1.79 -1.72 2.26; O 141: -1.91 1.68 -2.22; Zn 36: -0.14 -1.44 -3.17; Zn 41: -3.08 -1.95 -1.06; Zn 68: -2.70 2.11 1.83; O 105: 0.73 2.11 -3.22", "O": "atom 130", "is": "the most changed O within 4 Å", "neighbours_(and_how_many_O_each_metal_has)": "Zn at 1.88 Å (4 O), Zn at 1.89 Å (3 O), Zn at 1.91 Å (4 O)", "from_the_defect_Å": 3.21, "in_the_perfect_film": "Zn at 1.86 Å (4 O), Zn at 1.88 Å (4 O), Zn at 1.91 Å (4 O)", "moved_from_there_Å": 0.2, "initial-state_shift_in_r²SCAN_eV": -0.56, "of_which_the_change_from_the_perfect_film_eV": -0.3, "absorption_in_the_perfect_film": {"cross-section_in_Mb_at_every_0.5_eV_from_528_eV": {"r²SCAN, whole hole": "0.00 0.00 0.00 0.00 0.00 0.01 0.04 0.11 0.31 0.59 0.84 0.95 0.95 0.88 0.81 0.87 0.92 0.87 0.76 0.64 0.53 0.53 0.57 0.52 0.41 0.35 0.35 0.38 0.43 0.43 0.41 0.38 0.37 0.38 0.40 0.42 0.44 0.45 0.44 0.40 0.38", "r²SCAN, half a hole": "0.00 0.00 0.00 0.00 0.00 0.02 0.07 0.17 0.31 0.48 0.69 0.82 0.89 0.88 0.89 1.00 1.10 1.07 0.98 0.81 0.72 0.77 0.77 0.65 0.52 0.45 0.46 0.51 0.53 0.50 0.45 0.43 0.43 0.44 0.46 0.49 0.51 0.50 0.47 0.43 0.40", "LAK, whole hole": "0.00 0.00 0.00 0.00 0.00 0.02 0.06 0.18 0.44 0.72 0.90 0.94 0.89 0.77 0.72 0.81 0.90 0.87 0.73 0.57 0.49 0.53 0.56 0.51 0.40 0.34 0.34 0.38 0.42 0.41 0.38 0.35 0.35 0.37 0.39 0.41 0.44 0.44 0.42 0.37 0.35"}, "peaks_in_eV_(and_Mb)": {"r²SCAN, whole hole": "533.7 (0.96), 536.0 (0.92), 539.0 (0.57), 542.1 (0.44), 546.5 (0.45)", "r²SCAN, half a hole": "536.1 (1.10), 538.7 (0.78), 541.9 (0.53), 546.1 (0.51)", "LAK, whole hole": "533.4 (0.94), 536.1 (0.91), 538.9 (0.56), 542.1 (0.42), 546.4 (0.45)"}, "edge_eV": {"r²SCAN, whole hole": 531.89, "r²SCAN, half a hole": 531.82, "LAK, whole hole": 531.66}, "mean_energy_eV": {"r²SCAN, whole hole": 538.59, "r²SCAN, half a hole": 538.83, "LAK, whole hole": 538.45}}, "absorption_with_the_defect": {"cross-section_in_Mb_at_every_0.5_eV_from_528_eV": {"r²SCAN, whole hole": "0.00 0.00 0.00 0.00 0.01 0.04 0.10 0.19 0.37 0.68 0.95 0.98 0.82 0.74 0.76 0.69 0.69 0.77 0.70 0.55 0.53 0.56 0.56 0.54 0.47 0.41 0.43 0.48 0.51 0.53 0.51 0.48 0.47 0.47 0.46 0.44 0.43 0.42 0.41 0.39 0.36", "r²SCAN, half a hole": "0.00 0.00 0.00 0.01 0.03 0.08 0.13 0.22 0.40 0.61 0.81 0.89 0.84 0.88 0.92 0.86 0.89 0.89 0.76 0.67 0.67 0.68 0.69 0.62 0.55 0.53 0.56 0.58 0.61 0.62 0.59 0.58 0.58 0.56 0.53 0.52 0.50 0.49 0.47 0.44 0.41", "LAK, whole hole": "0.00 0.00 0.00 0.00 0.01 0.05 0.13 0.24 0.47 0.81 1.02 0.91 0.74 0.67 0.68 0.64 0.69 0.76 0.64 0.51 0.51 0.54 0.56 0.53 0.45 0.40 0.42 0.47 0.50 0.51 0.48 0.45 0.47 0.46 0.43 0.42 0.42 0.41 0.38 0.36 0.35"}, "peaks_in_eV_(and_Mb)": {"r²SCAN, whole hole": "533.3 (1.00), 536.6 (0.77), 538.8 (0.56), 542.6 (0.53)", "r²SCAN, half a hole": "533.4 (0.89), 534.9 (0.92), 536.2 (0.91), 542.3 (0.62)", "LAK, whole hole": "533.0 (1.02), 536.4 (0.76), 539.1 (0.56), 542.3 (0.51)"}, "edge_eV": {"r²SCAN, whole hole": 531.73, "r²SCAN, half a hole": 531.6, "LAK, whole hole": 531.53}, "mean_energy_eV": {"r²SCAN, whole hole": 538.77, "r²SCAN, half a hole": 538.95, "LAK, whole hole": 538.62}}, "change_from_the_perfect_film_eV": {"edge": {"r²SCAN, whole hole": -0.16, "r²SCAN, half a hole": -0.21, "LAK, whole hole": -0.13}, "mean energy": {"r²SCAN, whole hole": 0.17, "r²SCAN, half a hole": 0.12, "LAK, whole hole": 0.17}}, "run_times": ["r²SCAN ground state, with core levels and field gradients, in VASP, 2 runs (155 to 156 atoms): 492 to 606 s each on 16 vCPUs (AMD EPYC, Intel Xeon).", "r²SCAN single point with a core hole, and its absorption at that density, in VASP, 2 runs (155 to 156 atoms): 1,364 to 1,566 s each on 16 vCPUs (AMD EPYC, Intel Xeon).", "r²SCAN single point with half a core hole, and its absorption at that density, in VASP, 2 runs (155 to 156 atoms): 1,564 to 1,973 s each on 16 vCPUs (AMD EPYC).", "LAK single point with a core hole, and its absorption at that density, in VASP, 2 runs (155 to 156 atoms): 1,528 to 1,712 s each on 16 vCPUs (AMD EPYC, Intel Xeon).", "LAK ground state, with core levels and field gradients, in VASP, 2 runs (155 to 156 atoms): 540 to 712 s each on 16 vCPUs (AMD EPYC)."]}